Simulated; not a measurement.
{"title": "First ligand exchange, on hydroxylated MgO(111), with 13.1 bridging OH per nm²: TiCl₄ binds at O–H and loses Cl as HCl", "sort": "first ligand exchange", "process": "Steps of this sort occur in a precursor's half-cycle of atomic layer deposition. These molecules and this surface are one of many combinations that were calculated for comparison, and need not be a working process.", "equation": "O–H* + TiCl₄ → O–TiCl₃* + HCl", "notation": "A star marks what is bound to the surface.", "surface": "hydroxylated MgO(111), with 13.1 bridging OH per nm²", "molecules": ["TiCl₄, titanium tetrachloride", "HCl, hydrogen chloride"], "series": [{"series": "on several surfaces: TiCl₄ binds at X–H and loses Cl as HCl", "what_changes": "the surface", "here": "hydroxylated MgO(111), with 13.1 bridging OH per nm²"}, {"series": "on hydroxylated MgO(111), with 13.1 bridging OH per nm²: MCl₄ binds at O–H and loses Cl as HCl", "what_changes": "the central atom M", "here": "Ti"}, {"series": "on hydroxylated MgO(111), with 13.1 bridging OH per nm²: TiL₄ binds at O–H and loses L as HL", "what_changes": "the ligand L", "here": "Cl"}], "method": {"slab": "The slab was cut from the bulk crystal, with 3 layers of Mg, of which the lowest is held. Both its outer planes are of OH. The cell has r²SCAN+rVV10's own lattice constants. For this record DFT relaxed all but the 36 held atoms of the slab's 108 (Mg₃₆H₂₄O₄₈), in a periodic cell of 10.28 by 10.28 Å at 120° (0.91 nm²) that is 27.5 Å high.", "dft": "Plane-wave PAW DFT in our DFT code, with a cutoff of 540 eV (around which the plane waves fade out), the Γ point alone, Gaussian smearing of 0.01 eV and a dipole correction. Each gas is one molecule in a box, at the same cutoff. Structures were converged on r²SCAN+rVV10's own forces, to 0.03 eV/Å unless a doubt says otherwise, by our optimiser, in which a learned potential only chooses the next point. Each energy is then a single point with a search for lower electronic states, magnetic ones included. The values in HSE06-D3(BJ), rev-vdW-DF2, RPBE and ωB97M-V are such single points on r²SCAN+rVV10's structures, and not those methods' own minima or saddles. RPBE has no dispersion term, so can put a state that dispersion binds, as it does a large adsorbed molecule, far too high.", "search": "Paths were searched with the potential PET-MAD (PET-MAD-S 1.6, learned from r²SCAN without spin), with D3(BJ) added. From 8 choices of reacting atoms it relaxed 228 poses with the bonds half made, tried to climb from 19 of them to saddles, and drove the bonds from 20 other starts, and found 13 paths, repeats included. The choices were of these sorts: at an OH bonded to three Mg, with that group's own hydrogen; at an OH bonded to three Mg, with the proton of a neighbour, an OH bonded to three Mg; at an OH bonded to three Mg, with that group's own hydrogen, from a start that also touches an OH bonded to three Mg. A second learned potential made 136 further searches for saddles and relaxed 200 poses of the adsorbed gas. 6 of the lowest paths were then tried in DFT. The record gives one that runs downhill from the gas if there is one, and otherwise the lowest, preferring those without side reactions. Each saddle has a negative curvature in DFT, and was followed down on both sides. A lower path, or another reaction altogether, may exist. Any barrier between the gas and the path's start wasn't searched for in DFT.", "zero_point_terms": "They are harmonic, from the vibrations of 14 atoms at and around the reacting bonds, with all the others held. Each is for r²SCAN+rVV10's own states, and needn't suit a method whose value is between others.", "warnings": "The optimiser's points go through the program's interface for dynamics, which can warn of a trajectory's energy whenever the search jumps to an unrelated structure. A real change of electronic state at a given structure shows against its single point, and is then listed as a doubt."}, "known_errors": ["This sort of step missed our check against measurements. Against 4 measured apparent activation energies, of silanes with silica's OH and of water with Al–CH₃, with zero-point terms added, r²SCAN+rVV10 was off by 0.27 eV on average (31% of their mean size), and too low in 2. On the same structures the error was 0.26 eV (30%) in HSE06-D3(BJ), 0.28 eV (33%) in rev-vdW-DF2, 0.48 eV (56%) in RPBE. Of 5 differences over 0.3 eV between those cases, r²SCAN+rVV10 had the right sign in 3, and was off by 0.45 eV (55%) on average. One reference was measured in supercritical CO₂, and one is our slope through two measured rates. No barrier of a metal precursor, or on a nitride, was checked. As a rough test of energies, one molecule's ligand exchanges in r²SCAN+rVV10 released this share of a whole cycle's measured heat, which includes the film's condensation: 72% for Al₂O₃.", "In 97 random steps of this kind, searched with one potential, a second search with twice the tries found a path more than 0.1 eV lower, or one with no barrier, in 16, where barriers averaged 0.9 eV. Three slower ones hadn't ended, and neither search can find a mechanism that wasn't among its routes.", "On our structures, mostly of non-metals, VASP's single points repeated 133 of r²SCAN+rVV10's barriers to 0.008 eV on average (1% of their mean size), and 159 reaction energies to 0.012 eV (1%). A finer k-mesh moved such values by under 0.01 eV on average (under 1%), and by 0.17 eV at most.", "Energies are electronic ones, extrapolated to no smearing, with no zero-point, thermal or entropy terms and no spin–orbit coupling. They hold for this slab and coverage, and the slab's size wasn't varied for this case."], "doubts": ["Some of these results are doubtful; see the notes after them."], "reacting_bonds": {"site_and_mechanism": "at an OH bonded to three Mg, with that group's own hydrogen, from a start that also touches an OH bonded to three Mg", "bonds_to_form": ["H101–Cl111", "Ti109–O89"], "bonds_to_break": ["O89–H101"], "pairs_that_the_search_drew_together": ["Ti109–O92"], "bonds_free_to_break_or_stay": ["Ti109–Cl111"]}, "outcome": "Three saddles were found on the path. The path's largest rise is from the path's end to the products apart.", "values": [{"quantity": "barrier", "definition": "The energy of saddle 2 less that of intermediate 2. It's the path's largest rise from a minimum to a later saddle.", "eV": {"r²SCAN+rVV10": 0.21, "HSE06-D3(BJ)": 0.25, "rev-vdW-DF2": 0.26, "RPBE": 0.44}, "agreement": "The slab's 3 methods with dispersion span 0.05 eV, or 24% of r²SCAN+rVV10's value.", "zero_point_term_to_add_eV": {"r²SCAN+rVV10": 0.01}}, {"quantity": "saddle's energy from the gas", "definition": "The energy of saddle 1 less that of the reactants apart. It's negative where the saddle lies below the gas's level.", "eV": {"r²SCAN+rVV10": -0.36, "HSE06-D3(BJ)": -0.58, "rev-vdW-DF2": -0.29, "RPBE": 0.43}, "agreement": "The slab's 3 methods with dispersion agree on the sign, and span 0.29 eV, or 81% of r²SCAN+rVV10's value. RPBE, without dispersion, has the opposite sign to r²SCAN+rVV10.", "zero_point_term_to_add_eV": {"r²SCAN+rVV10": 0.0}}, {"quantity": "reverse barrier", "definition": "The energy of saddle 1 less that of the path's end. It's the largest such rise on the way back from the path's end.", "eV": {"r²SCAN+rVV10": 1.71, "HSE06-D3(BJ)": 1.97, "rev-vdW-DF2": 1.61, "RPBE": 1.05}, "agreement": "The slab's 3 methods with dispersion span 0.36 eV, or 21% of r²SCAN+rVV10's value.", "zero_point_term_to_add_eV": {"r²SCAN+rVV10": 0.06}}, {"quantity": "largest rise", "definition": "Each method's own largest rise from one state to a later one, between the reactants and the products, among the states that it calculated. In r²SCAN+rVV10 it's from the path's end to the products apart.", "eV": {"r²SCAN+rVV10": 0.46, "HSE06-D3(BJ)": 0.5, "rev-vdW-DF2": 0.43, "RPBE": 0.44}, "agreement": "The slab's 3 methods with dispersion span 0.07 eV, or 15% of r²SCAN+rVV10's value.", "zero_point_term_to_add_eV": {"r²SCAN+rVV10": -0.04}}, {"quantity": "adsorption energy", "definition": "The energy of intermediate 3 less that of the reactants apart. It's negative where the gas binds, before it reacts. Only places near the reacting sites were searched.", "eV": {"r²SCAN+rVV10": -1.38, "HSE06-D3(BJ)": -1.79, "rev-vdW-DF2": -1.17, "RPBE": 0.27}, "agreement": "The slab's 3 methods with dispersion agree on the sign, and span 0.62 eV, or 45% of r²SCAN+rVV10's value. RPBE, without dispersion, has the opposite sign to r²SCAN+rVV10.", "zero_point_term_to_add_eV": {"r²SCAN+rVV10": 0.05}}, {"quantity": "reaction energy", "definition": "The energy of the products apart less that of the reactants apart. It's negative where the step releases energy. The surface after was relaxed from this path's end, and may not be in its lowest form.", "eV": {"r²SCAN+rVV10": -1.61, "HSE06-D3(BJ)": -2.05, "rev-vdW-DF2": -1.48, "RPBE": -0.54}, "agreement": "The slab's 3 methods with dispersion agree on the sign, and span 0.57 eV, or 35% of r²SCAN+rVV10's value. RPBE, without dispersion, has the same sign as r²SCAN+rVV10.", "zero_point_term_to_add_eV": {"r²SCAN+rVV10": -0.1}}, {"quantity": "reaction energy before anything leaves", "definition": "The energy of the path's end less that of the reactants apart.", "eV": {"r²SCAN+rVV10": -2.07, "HSE06-D3(BJ)": -2.55, "rev-vdW-DF2": -1.9, "RPBE": -0.62}, "agreement": "The slab's 3 methods with dispersion agree on the sign, and span 0.65 eV, or 31% of r²SCAN+rVV10's value. RPBE, without dispersion, has the same sign as r²SCAN+rVV10.", "zero_point_term_to_add_eV": {"r²SCAN+rVV10": -0.06}}, {"quantity": "desorption energy of what leaves", "definition": "The energy of the products apart less that of the path's end. It includes the surface's relaxation afterwards, and no barrier to it was searched for.", "eV": {"r²SCAN+rVV10": 0.46, "HSE06-D3(BJ)": 0.5, "rev-vdW-DF2": 0.43, "RPBE": 0.08}, "agreement": "The slab's 3 methods with dispersion agree on the sign, and span 0.07 eV, or 15% of r²SCAN+rVV10's value. RPBE, without dispersion, has the same sign as r²SCAN+rVV10.", "zero_point_term_to_add_eV": {"r²SCAN+rVV10": -0.04}}], "rate_constants": {"about": "log₁₀ of rates in s⁻¹ over one saddle at one site, by harmonic transition-state theory. Each takes its method's energies, and r²SCAN+rVV10's quantum vibrations of the atoms that the zero-point terms cover, with those under 50 cm⁻¹ raised to that. The spread is that of the methods with dispersion. It isn't the whole error, since tunnelling, other paths, anharmonic motion and the other atoms' entropy are left out. None is given where a barrier is too low for the theory, or from a molecule that the method binds by under 3kT. They haven't been checked against measurements, and aren't rates of growth or etching.", "tables": [{"of": "From the gas over saddle 1. It's for a free site and an ideal gas at 1 Torr, and holds while adsorbed molecules mostly desorb again. None is given where they would mostly fill the site.", "rates": [{"celsius": 200, "log10_per_second": {"r²SCAN+rVV10": null, "HSE06-D3(BJ)": null, "rev-vdW-DF2": 4.0, "RPBE": -3.8}}, {"celsius": 300, "log10_per_second": {"r²SCAN+rVV10": 4.1, "HSE06-D3(BJ)": null, "rev-vdW-DF2": 3.6, "RPBE": -2.8}}, {"celsius": 400, "log10_per_second": {"r²SCAN+rVV10": 3.8, "HSE06-D3(BJ)": null, "rev-vdW-DF2": 3.3, "RPBE": -2.1}}]}, {"of": "From intermediate 2 over saddle 2. The molecule can desorb instead, so this doesn't rank gases by how readily they react. Another stretch of the step rises by more than this barrier, so the whole step can be slower.", "rates": [{"celsius": 100, "log10_per_second": {"r²SCAN+rVV10": 8.9, "HSE06-D3(BJ)": 8.4, "rev-vdW-DF2": 8.2, "RPBE": null}, "spread_in_decades": 0.7}, {"celsius": 200, "log10_per_second": {"r²SCAN+rVV10": 9.5, "HSE06-D3(BJ)": 9.2, "rev-vdW-DF2": 9.0, "RPBE": null}, "spread_in_decades": 0.5}, {"celsius": 300, "log10_per_second": {"r²SCAN+rVV10": 10.0, "HSE06-D3(BJ)": 9.7, "rev-vdW-DF2": 9.6, "RPBE": null}, "spread_in_decades": 0.4}, {"celsius": 400, "log10_per_second": {"r²SCAN+rVV10": 10.3, "HSE06-D3(BJ)": 10.0, "rev-vdW-DF2": 9.9, "RPBE": null}, "spread_in_decades": 0.4}]}, {"of": "Backwards from the path's end over saddle 1. The molecule can desorb instead, so this doesn't rank gases by how readily they react.", "rates": [{"celsius": 100, "log10_per_second": {"r²SCAN+rVV10": -10.9, "HSE06-D3(BJ)": -14.3, "rev-vdW-DF2": -9.5, "RPBE": null}, "spread_in_decades": 4.8}, {"celsius": 200, "log10_per_second": {"r²SCAN+rVV10": -5.8, "HSE06-D3(BJ)": -8.5, "rev-vdW-DF2": -4.7, "RPBE": null}, "spread_in_decades": 3.8}, {"celsius": 300, "log10_per_second": {"r²SCAN+rVV10": -2.4, "HSE06-D3(BJ)": -4.7, "rev-vdW-DF2": -1.5, "RPBE": null}, "spread_in_decades": 3.2}, {"celsius": 400, "log10_per_second": {"r²SCAN+rVV10": -0.1, "HSE06-D3(BJ)": -2.0, "rev-vdW-DF2": 0.7, "RPBE": null}, "spread_in_decades": 2.7}]}]}, "notes": ["Where two minima follow each other on the path, the saddle between them wasn't located. They can differ in conformation or in bonding.", "A separate search over sites and conformers found no product of this equation alone that lies more than 0.05 eV below this path's.", "HSE06-D3(BJ)'s values are less sure, since the program warned of the path's start (gap may close)."], "states": {"about": "All of these are r²SCAN+rVV10's, unless a key names another method. An atom's number is its place in the cell, and a bonded neighbour is any atom within about 1.3 times the sum of the covalent radii, which at a saddle can be a mere contact. Energies count from the surface before the step, with any arriving gas far away. An imaginary wavenumber is from DFT's curvature along a direction that the optimiser's model gave, so its size is a lower limit. Stiff vibrations are the harmonic ones above 1300 cm⁻¹, of the atoms around the reacting bonds alone. Atoms' moments are Hirshfeld's. A slab's gap and edges are those of the whole thin slab at its k-points, surface states and underside included, so they aren't the material's own. Where a molecule has no bound empty level, its LUMO is a state of its box. The dipole is the whole cell's, and is positive where its positive end is on top.", "in_order": [{"state": "the surface before the step", "is": "a minimum", "lengths_Å": {"O89–H101": 0.95}, "stiff_vibrations_per_cm": [3932, 3936], "bonded_neighbours_Å": {"O89": "H101 0.95, Mg77 2.02, Mg81 2.02, Mg74 2.02", "O92": "H104 0.95, Mg84 2.02, Mg80 2.02, Mg81 2.02", "H101": "O89 0.95"}, "bader_charges_e": {"O89": -1.43, "O92": -1.43, "H101": 0.54}, "gap_eV": {"r²SCAN+rVV10": 3.25, "HSE06-D3(BJ)": 3.86}, "band_edges_from_the_vacuum_eV": {"r²SCAN+rVV10": {"highest_filled": -3.82, "lowest_empty": -0.57}, "HSE06-D3(BJ)": {"highest_filled": -4.51, "lowest_empty": -0.66}}, "dipole_e_Å": 0.0}, {"state": "the arriving gas", "is": "a molecule of TiCl₄", "lengths_Å": {"Ti109–Cl111": 2.17}, "bonded_neighbours_Å": {"Ti109": "Cl113 2.17, Cl110 2.17, Cl111 2.17, Cl112 2.17", "Cl111": "Ti109 2.17"}, "bader_charges_e": {"Ti109": 2.03, "Cl111": -0.51}, "homo_lumo_gap_eV": {"r²SCAN+rVV10": 4.07, "HSE06-D3(BJ)": 5.11}}, {"state": "the path's start", "is": "a minimum", "energy_eV": -0.44, "lengths_Å": {"H101–Cl111": 2.92, "Ti109–O89": 4.13, "O89–H101": 0.95, "Ti109–O92": 4.51, "Ti109–Cl111": 2.19}, "stiff_vibrations_per_cm": [3919, 3928], "bonded_neighbours_Å": {"O89": "H101 0.95, Mg81 2.01, Mg77 2.01, Mg74 2.01", "O92": "H104 0.95, Mg81 2.01, Mg84 2.01, Mg80 2.01", "H101": "O89 0.95", "Ti109": "Cl113 2.18, Cl111 2.19, Cl110 2.19, Cl112 2.19", "Cl111": "Ti109 2.19"}, "bader_charges_e": {"O89": -1.43, "O92": -1.44, "H101": 0.54, "Ti109": 2.0, "Cl111": -0.55, "sum over the atoms from the gas": -0.17}, "moments_muB": {"cell": 0.0, "Ti109": 0.18}, "gap_eV": {"r²SCAN+rVV10": 0.01, "HSE06-D3(BJ)": 0.08}, "dipole_e_Å": -0.47}, {"state": "saddle 1", "is": "a saddle", "energy_eV": -0.36, "lengths_Å": {"H101–Cl111": 2.97, "Ti109–O89": 3.38, "O89–H101": 0.96, "Ti109–O92": 4.48, "Ti109–Cl111": 2.19}, "angles_deg": {"O89–H101–Cl111": 116, "Ti109–Cl111–H101": 70, "H101–O89–Ti109": 61, "Cl111–Ti109–O89": 75}, "imaginary_wavenumber_per_cm": 50, "stiff_vibrations_per_cm": [3823, 3931], "bonded_neighbours_Å": {"O89": "H101 0.96, Mg81 2.08, Mg74 2.10, Mg77 2.10", "O92": "H104 0.95, Mg81 2.00, Mg80 2.01, Mg84 2.01", "H101": "O89 0.96", "Ti109": "Cl113 2.18, Cl110 2.19, Cl111 2.19, Cl112 2.19", "Cl111": "Ti109 2.19"}, "bader_charges_e": {"O89": -1.44, "O92": -1.44, "H101": 0.56, "Ti109": 2.03, "Cl111": -0.53}, "gap_eV": {"r²SCAN+rVV10": 0.04, "HSE06-D3(BJ)": 0.98}, "dipole_e_Å": -0.4}, {"state": "intermediate 1", "is": "a minimum", "energy_eV": -0.97, "lengths_Å": {"H101–Cl111": 2.93, "Ti109–O89": 1.98, "O89–H101": 0.98, "Ti109–O92": 4.11, "Ti109–Cl111": 2.28}, "other_bonds_since_the_reactants": "Mg74–O89, Mg77–O89 and Mg81–O89 parted"}, {"state": "intermediate 2", "is": "a minimum", "energy_eV": -1.33, "lengths_Å": {"H101–Cl111": 2.86, "Ti109–O89": 1.85, "O89–H101": 1.02, "Ti109–O92": 3.85, "Ti109–Cl111": 2.33}, "stiff_vibrations_per_cm": [2791, 3805], "bonded_neighbours_Å": {"O89": "H101 1.02, Ti109 1.85, Mg81 2.38, Mg74 2.46", "O92": "H104 0.96, Mg81 1.97, Mg80 2.00, Mg84 2.00", "H101": "O89 1.02, Mg74 2.14", "Ti109": "O89 1.85, Cl112 2.28, Cl113 2.29, Cl110 2.31, Cl111 2.33", "Cl111": "Ti109 2.33"}, "bader_charges_e": {"O89": -1.27, "O92": -1.48, "H101": 0.61, "Ti109": 2.14, "Cl111": -0.62}, "gap_eV": {"r²SCAN+rVV10": 2.03, "HSE06-D3(BJ)": 3.23}, "dipole_e_Å": -1.55, "other_bonds_since_the_reactants": "Mg74–O89 and Mg77–O89 parted"}, {"state": "saddle 2", "is": "a saddle", "energy_eV": -1.12, "lengths_Å": {"H101–Cl111": 2.88, "Ti109–O89": 1.93, "O89–H101": 0.99, "Ti109–O92": 3.37, "Ti109–Cl111": 2.3}, "angles_deg": {"O89–H101–Cl111": 90, "Ti109–Cl111–H101": 52, "H101–O89–Ti109": 102, "Cl111–Ti109–O89": 92}, "imaginary_wavenumber_per_cm": 71, "stiff_vibrations_per_cm": [3387, 3802], "bonded_neighbours_Å": {"O89": "H101 0.99, Ti109 1.93, Mg81 2.23, Mg77 2.30, Mg74 2.44", "O92": "H104 0.96, Mg81 1.98, Mg84 1.99, Mg80 2.00", "H101": "O89 0.99", "Ti109": "O89 1.93, Cl112 2.29, Cl111 2.30, Cl110 2.33, Cl113 2.35", "Cl111": "Ti109 2.30"}, "bader_charges_e": {"O89": -1.33, "O92": -1.48, "H101": 0.61, "Ti109": 2.14, "Cl111": -0.57}, "gap_eV": {"r²SCAN+rVV10": 1.88, "HSE06-D3(BJ)": 3.07}, "dipole_e_Å": -1.57, "other_bonds_since_the_reactants": "Mg74–O89 parted"}, {"state": "intermediate 3", "is": "a minimum", "energy_eV": -1.38, "lengths_Å": {"H101–Cl111": 2.65, "Ti109–O89": 2.07, "O89–H101": 0.97, "Ti109–O92": 3.09, "Ti109–Cl111": 2.34}, "stiff_vibrations_per_cm": [3655, 3793], "bonded_neighbours_Å": {"O89": "H101 0.97, Ti109 2.07, Mg77 2.12, Mg81 2.14, Mg74 2.40", "O92": "H104 0.96, Mg81 1.99, Mg80 1.99, Mg84 2.00", "H101": "O89 0.97", "Ti109": "O91 2.07, O89 2.07, Cl110 2.34, Cl111 2.34, Cl112 2.35, Cl113 2.38", "Cl111": "Ti109 2.34"}, "bader_charges_e": {"O89": -1.37, "O92": -1.47, "H101": 0.6, "Ti109": 2.16, "Cl111": -0.6}, "gap_eV": {"r²SCAN+rVV10": 2.23, "HSE06-D3(BJ)": 3.41}, "dipole_e_Å": -1.79, "other_bonds_since_the_reactants": "O91–Ti109 formed, and Mg79–O91 parted"}, {"state": "intermediate 4", "is": "a minimum", "energy_eV": -1.55, "lengths_Å": {"H101–Cl111": 2.0, "Ti109–O89": 2.02, "O89–H101": 1.02, "Ti109–O92": 2.14, "Ti109–Cl111": 3.77}, "stiff_vibrations_per_cm": [2638, 3742], "bonded_neighbours_Å": {"O89": "H101 1.02, Ti109 2.02, Mg77 2.15, Mg81 2.15, Mg74 2.45", "O92": "H104 0.97, Mg80 2.09, Mg81 2.10, Mg84 2.29, Ti109 2.14", "H101": "O89 1.02", "Ti109": "O89 2.02, O91 2.13, O92 2.14, Cl113 2.24, Cl112 2.24, Cl110 2.30", "Cl111": "none"}, "bader_charges_e": {"O89": -1.4, "O92": -1.4, "H101": 0.6, "Ti109": 2.19, "Cl111": -0.74}, "gap_eV": {"r²SCAN+rVV10": 1.82, "HSE06-D3(BJ)": 2.87}, "dipole_e_Å": -1.95, "other_bonds_since_the_reactants": "O91–Ti109 formed, and Mg74–O89 parted"}, {"state": "saddle 3", "is": "a saddle", "energy_eV": -1.45, "lengths_Å": {"H101–Cl111": 1.54, "Ti109–O89": 1.89, "O89–H101": 1.29, "Ti109–O92": 2.15, "Ti109–Cl111": 3.51}, "angles_deg": {"O89–H101–Cl111": 177, "Ti109–Cl111–H101": 34, "H101–O89–Ti109": 96, "Cl111–Ti109–O89": 54}, "imaginary_wavenumber_per_cm": 759, "stiff_vibrations_per_cm": [3736], "bonded_neighbours_Å": {"O89": "Ti109 1.89, Mg77 2.18, Mg81 2.18, Mg74 2.46", "O92": "H104 0.97, Mg80 2.08, Mg81 2.10, Mg84 2.26, Ti109 2.15", "H101": "Cl111 1.54", "Ti109": "O89 1.89, O91 2.14, O92 2.15, Cl113 2.26, Cl112 2.26, Cl110 2.38", "Cl111": "H101 1.54"}, "bader_charges_e": {"O89": -1.33, "O92": -1.41, "H101": 0.49, "Ti109": 2.2, "Cl111": -0.6}, "gap_eV": {"r²SCAN+rVV10": 2.66, "HSE06-D3(BJ)": 3.86}, "dipole_e_Å": -1.88, "other_bonds_since_the_reactants": "O91–Ti109 formed, and Mg74–O89 parted"}, {"state": "the path's end", "is": "a minimum", "energy_eV": -2.07, "lengths_Å": {"H101–Cl111": 1.3, "Ti109–O89": 1.76, "O89–H101": 3.45, "Ti109–O92": 2.17, "Ti109–Cl111": 4.43}, "stiff_vibrations_per_cm": [2638, 3701], "bonded_neighbours_Å": {"O89": "Ti109 1.76, Mg77 2.07, Mg81 2.08, Mg74 2.22", "O92": "H104 0.97, Mg81 2.10, Mg80 2.11, Mg84 2.26, Ti109 2.17", "H101": "Cl111 1.30", "Ti109": "O89 1.76, O91 2.14, O92 2.17, Cl113 2.29, Cl112 2.33, Cl110 2.45", "Cl111": "H101 1.30"}, "bader_charges_e": {"O89": -1.29, "O92": -1.42, "H101": 0.35, "Ti109": 2.2, "Cl111": -0.37}, "gap_eV": {"r²SCAN+rVV10": 2.63, "HSE06-D3(BJ)": 3.87}, "dipole_e_Å": -1.73, "other_bonds_since_the_reactants": "O91–Ti109 formed"}, {"state": "the surface after the step", "is": "a minimum", "lengths_Å": {"Ti109–O89": 1.77, "Ti109–O92": 2.18}, "stiff_vibrations_per_cm": [3715], "bonded_neighbours_Å": {"O89": "Ti109 1.77, Mg77 2.07, Mg81 2.07, Mg74 2.19", "O92": "H104 0.97, Mg81 2.09, Mg80 2.10, Mg84 2.25, Ti109 2.18", "Ti109": "O89 1.77, O91 2.18, O92 2.18, Cl113 2.29, Cl112 2.29, Cl110 2.46"}, "bader_charges_e": {"O89": -1.3, "O92": -1.42, "Ti109": 2.2}, "gap_eV": {"r²SCAN+rVV10": 2.74, "HSE06-D3(BJ)": 3.87}, "band_edges_from_the_vacuum_eV": {"r²SCAN+rVV10": {"highest_filled": -7.17, "lowest_empty": -4.43}, "HSE06-D3(BJ)": {"highest_filled": -7.93, "lowest_empty": -4.06}}, "dipole_e_Å": -1.7, "other_bonds_since_the_reactants": "O91–Ti109 formed"}, {"state": "the leaving gas", "is": "a molecule of HCl", "lengths_Å": {"H101–Cl111": 1.28}, "stiff_vibrations_per_cm": [2971], "bonded_neighbours_Å": {"H101": "Cl111 1.28", "Cl111": "H101 1.28"}, "bader_charges_e": {"H101": 0.29, "Cl111": -0.29}, "homo_lumo_gap_eV": {"r²SCAN+rVV10": 7.77, "HSE06-D3(BJ)": 8.29}}]}, "structures": {"about": "Positions in Å of the reacting groups and the atoms that hold them, with the vacuum along +z. The slab is periodic in its plane, so two bonded atoms may be printed a cell apart. The minima and saddles are r²SCAN+rVV10's.", "the path's start": "Mg74 -0.85 7.41 12.88; Mg77 1.71 5.93 12.88; Mg80 4.28 7.41 12.88; Mg81 1.71 8.89 12.89; Mg84 4.28 10.38 12.89; O89 0.86 7.41 13.94; O91 3.43 5.93 13.93; O92 3.43 8.89 13.94; H101 0.80 7.33 14.88; H104 3.42 8.91 14.89; Ti109 1.41 8.31 17.93; Cl110 2.40 6.48 17.23; Cl111 -0.67 8.27 17.22; Cl112 2.44 10.08 17.14; Cl113 1.45 8.39 20.11", "saddle 1": "Mg74 -0.86 7.44 12.86; Mg77 1.73 5.94 12.86; Mg80 4.29 7.41 12.87; Mg81 1.70 8.87 12.91; Mg84 4.27 10.38 12.88; O89 0.84 7.38 14.09; O91 3.44 5.93 13.92; O92 3.42 8.88 13.93; H101 0.45 6.68 14.62; H104 3.38 8.85 14.88; Ti109 0.97 7.61 17.46; Cl110 2.00 5.75 16.96; Cl111 -1.16 7.57 16.96; Cl112 2.03 9.45 16.94; Cl113 0.98 7.62 19.63", "saddle 2": "Mg74 -0.93 7.37 12.77; Mg77 1.71 5.89 12.83; Mg80 4.30 7.43 12.90; Mg81 1.77 8.95 12.85; Mg84 4.30 10.39 12.89; O89 0.95 7.47 14.31; O91 3.33 6.01 14.00; O92 3.44 8.92 13.90; H101 0.20 8.06 14.55; H104 3.55 8.91 14.86; Ti109 1.67 7.02 16.05; Cl110 3.85 7.55 16.70; Cl111 -0.40 6.41 16.84; Cl112 1.17 9.10 16.88; Cl113 2.28 4.85 16.68", "saddle 3": "Mg74 -0.90 7.41 12.84; Mg77 1.69 5.90 12.88; Mg80 4.34 7.42 12.83; Mg81 1.69 8.93 12.88; Mg84 4.28 10.40 12.83; O89 1.06 7.41 14.31; O91 3.40 6.07 14.10; O92 3.39 8.76 14.10; H101 0.14 7.41 15.22; H104 3.88 9.25 14.77; Ti109 2.52 7.41 15.52; Cl110 4.66 7.40 16.55; Cl111 -0.89 7.42 16.36; Cl112 1.95 9.22 16.75; Cl113 1.93 5.61 16.76", "the path's end": "Mg74 -0.83 7.41 12.91; Mg77 1.70 5.88 12.81; Mg80 4.31 7.41 12.83; Mg81 1.70 8.94 12.82; Mg84 4.27 10.40 12.85; O89 1.06 7.41 14.06; O91 3.35 6.05 14.11; O92 3.34 8.78 14.11; H101 -0.60 8.03 17.02; H104 3.95 9.07 14.80; Ti109 2.24 7.39 15.37; Cl110 4.37 7.45 16.59; Cl111 -1.85 7.68 17.02; Cl112 1.38 9.09 16.71; Cl113 1.46 5.69 16.68"}, "notes_on_the_results": {"doubts": ["A lower electronic state turned up at the path's start, and was relaxed there. The path itself was followed in a higher one.", "At saddle 2 none of the step's own bonds is clearly forming or breaking: each is either well beyond a bond's length or little changed by the unstable mode, in which Ti109 moves most. So it's either a very loose saddle or that of another motion on the way, such as a group's turning. Values that rest on it are this path's, and a better path may lie lower."]}, "run_times": ["search for the step's paths with the learned potential PET-MAD and D3(BJ) (113 atoms): 4,102 s on 16 vCPUs (AMD EPYC).", "first guesses at the step's saddles with the learned potential PET-MAD and D3(BJ) (113 atoms): 296 s on 16 vCPUs (AMD EPYC).", "searches for saddles and their ends with a learned potential, and not DFT, 3 runs (113 atoms): 12 to 252 s each on one shared H100.", "turning groups about their bonds, with no energies: 4 s on 4 vCPUs (AMD EPYC).", "relaxations with a learned potential, and not DFT, 2 runs (111 to 113 atoms): 13 to 28 s each on one shared H100.", "checks of the proposed structures with the learned potential PET-MAD and D3(BJ), 2 runs (113 atoms): 25 to 184 s each on 8 vCPUs (Intel Xeon).", "r²SCAN+rVV10 relaxation in our DFT code, with the learned potential PET-MAD choosing the steps, 12 runs (108 to 113 atoms): 26 to 480 s each on 16 vCPUs (AMD EPYC, Intel Xeon).", "r²SCAN+rVV10 single point in our DFT code, with a search for lower electronic states, 21 runs (108 to 113 atoms): 30 to 784 s each on 16 vCPUs (AMD EPYC, Intel Xeon, Intel Xeon 6975P-C).", "r²SCAN+rVV10 relaxation of a molecule in our DFT code, with the learned potential PET-MAD choosing the steps, 2 runs (2 to 5 atoms): 19 s each on 8 vCPUs (AMD EPYC).", "r²SCAN+rVV10 single point of a molecule in our DFT code, with a search for lower electronic states, 2 runs (2 to 5 atoms): 22 to 27 s each on 8 vCPUs (AMD EPYC, AMD EPYC 9755).", "r²SCAN+rVV10 search for saddles and their ends in our DFT code, with the learned potential PET-MAD choosing the steps (113 atoms): 2,252 s on 16 vCPUs (Intel Xeon).", "search for the lowest product with the learned potential PET-MAD and D3(BJ) (113 atoms): 299 s on 16 vCPUs (AMD EPYC).", "rev-vdW-DF2 single point of a molecule in our DFT code, with a search for lower electronic states, 2 runs (2 to 5 atoms): 16 to 17 s each on 8 vCPUs (AMD EPYC, AMD EPYC 9755).", "RPBE single point of a molecule in our DFT code, with a search for lower electronic states, 2 runs (2 to 5 atoms): 7 s each on 8 vCPUs (AMD EPYC, AMD EPYC 9755).", "HSE06-D3(BJ) single point of a molecule in our DFT code, with a search for lower electronic states, 2 runs (2 to 5 atoms): 12 to 30 s each on 8 vCPUs (AMD EPYC).", "rev-vdW-DF2 single point in our DFT code, with a search for lower electronic states, 2 runs (108 to 113 atoms): 26 to 63 s each on 16 vCPUs (AMD EPYC, Intel Xeon).", "RPBE single point in our DFT code, with a search for lower electronic states, 2 runs (108 to 113 atoms): 18 to 46 s each on 16 vCPUs (AMD EPYC, Intel Xeon).", "HSE06-D3(BJ) single point in our DFT code, with a search for lower electronic states (108 atoms): 12 s on one H200.", "rev-vdW-DF2 single points on 8 structures in our DFT code, with a search for lower electronic states (113 atoms): 372 s on 16 vCPUs (AMD EPYC).", "RPBE single points on 8 structures in our DFT code, with a search for lower electronic states (113 atoms): 424 s on 16 vCPUs (AMD EPYC).", "HSE06-D3(BJ) single points on 8 structures in our DFT code, with a search for lower electronic states (113 atoms): 99 s on one H100.", "r²SCAN+rVV10 force constants by finite differences in our DFT code, 10 runs (108 to 113 atoms): 419 to 3,241 s each on 16 vCPUs (AMD EPYC, Intel Xeon, Intel Xeon 6975P-C).", "r²SCAN+rVV10 force constants by finite differences in our DFT code, 2 runs (2 to 5 atoms): 28 to 121 s each on 8 vCPUs (AMD EPYC).", "HSE06-D3(BJ) single point in our DFT code, with a search for lower electronic states (113 atoms): 14 s on one H100.", "ωB97M-V single point in our DFT code, with a search for lower electronic states (113 atoms): 19 s on one H100."]}